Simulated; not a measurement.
{"formula": "ScVCo", "space_group": "Imma", "property": "optical response and colour of a metal", "method": {"name": "r²SCAN", "program": "dft", "known_error": "In our tests on 21 metals, its reflectance near 633 nm missed the measured one by 4 percentage points in the median, but by 19 to 28 in copper, TiN and AuAl₂, and in an earlier test by 38 in VN."}, "notes": ["The spectrum is that of independent particles, without local fields or spin–orbit coupling. The free electrons' damping isn't calculated, but taken as 0.1 eV. The transitions between bands are smeared by 0.1 eV, and their lifetimes, which would smooth peaks and dips, are left out.", "A reflectance is a flat surface's at normal incidence, and the colour is that of its mirror reflection in daylight. They and ε are means over polarisations. The film is free-standing and has that mean ε, and the sunlight is AM1.5G. The sphere is far smaller than the wavelength, and a value for a range is a mean over photon energy.", "These are the figures of the magnetic order that is given, and can change much with that order. The plasma energy and colour can be far off if the moments are false.", "The lowest plasmon is taken as the first energy at which ε₁ rises through zero with an ε₂ under 2, or under 5 if that zero is sharp. The strongest peak of energy loss can lie far higher. Over 8 eV ε₁ often grazes zero, so the plasmon can be many eV wide, and another zero could have counted. Its energy hasn't been tested against measurement.", "The remaining notes are on the crystal's structure and ground state.", "r²SCAN puts the magnetic metals Cr, Fe and Co too low in energy beside many of their compounds, so one that has been made can seem unstable, most of all where that element is among its competing phases."], "caution": "The crystal's structure or ground state is in some doubt; see the notes after the results.", "structure": {"cell": {"a": 5.028, "b": 5.23, "c": 6.726}, "sites": [["Sc", "4e", 0, 0.25, 0.6323], ["V", "4c", 0.25, 0.25, 0.25], ["Co", "4a", 0, 0, 0]], "relaxed_in": "r²SCAN", "starting_structure": "a calculated one from the Alexandria database"}, "values": {"unscreened_plasma_energy_of_free_electrons_eV": 3.65, "least_unscreened_plasma_energy_over_polarisations_eV": 3.25, "polarisation_of_plasmon_and_onset": "along a", "lowest_plasmon_eV": 10.96, "interband_onset_eV": null, "reflectance_percent": {"450 nm": 55, "550 nm": 59, "633 nm": 61, "650 nm": 62}, "permittivity_at_633_nm": {"ε1": -4.0, "ε2": 28}, "interband_ε2": {"0.5 eV": 55, "0.75 eV": 54, "1 eV": 43, "1.25 eV": 41, "1.5 eV": 37, "2 eV": 27, "3 eV": 18, "5 eV": 8.1}, "plasmonic_quality_−ε1/ε2_at_633_nm": 0.14, "colour_CIELAB": {"L*": 81, "a*": 1, "b*": 3, "C*": 4}, "sunlight_absorbed_by_an_opaque_piece_percent": 38, "daylight_through_a_10_nm_film_percent": 18, "width_of_hyperbolic_range_eV": 0.0, "absorption_of_a_small_sphere_in_water_um2_per_um3": {"400 to 700 nm": 12, "700 to 1350 nm": 3.7}, "mean_interband_ε2_from_800_to_2500_nm": 45}, "ground_state": {"method": "r²SCAN", "program": "dft", "energy_above_hull_meV_per_atom": 95, "magnetic_order": "ferrimagnetic", "kind_of_order_is_decided_in_this_method": false}, "notes_on_the_results": {"notes": ["The free electrons' plasma energy is 3.65 eV (4.3 along a, 3.3 along b and 3.2 along c). The plasmon is given for light polarised along a, where the crystal conducts best. That polarisation's ε₁ first rises through zero at 0.96 eV, but with an ε₂ of 41 that is too damped to count as a plasmon. The lowest zero that is sharp, or has little loss, is the plasmon at 10.96 eV.", "For light polarised along a, the ε₂ of the transitions between bands is already over 1 at 0.3 eV, the lowest energy that is looked at, so no onset is given. A clear window, in which it stays under 1 just above the plasmon, is looked for only where the plasmon lies under 5 eV.", "At 633 nm, depending on the polarisation, it reflects 60% along a, 61% along b and 63% along c, a contrast of 3 points.", "The absorption of a small sphere of it in water has no strong, clear peak between 0.5 and 5 eV, but rises to 64 μm² per μm³ by 5 eV. The sphere's plasmon needs ε₁ near −3.5 and a small ε₂.", "From 0.40 eV to 0.96 eV, ε₁ is negative for one polarisation and positive for another, and that is the widest of several such stretches. But to count as hyperbolic it has to be larger in size than ε₂ in both, and no such range is 0.05 eV wide. Within that stretch it comes nearest at 0.49 eV, where ε is −29 + 76i along a, −0.12 + 68i along b and 20 + 55i along c.", "The remaining notes are on the crystal's structure and ground state.", "The magnetic order is undecided, since the lowest states are too close to rank with confidence. DFT often gives a metal weak moments that the real one lacks, so this one's may not be real."]}, "run_times": {"this_property": ["r²SCAN single point with independent-particle optics (6 atoms, 10×10×10 k-mesh, 102 bands, k·p interpolation between the k-points, spin-polarised): 4.6 min on 4 vCPUs (Intel Xeon)."]}}